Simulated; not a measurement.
{"series": "A free film of a compound in the phase monoclinic (P2₁/c) with (111) faces, 4 layers of cations thick, at its crystal's own lattice, bare", "what_changes": "the compound", "about": "These values are gathered from the members' own records, and the series may have further members that aren't given here. A pair of members is compared in the methods that have both. The methods disagree on it if two put it in opposite orders, each by more than any stated margin, and it's otherwise too close to tell if one is within that margin. Signs are counted likewise. A percentage is null where the mean size is within the margin. Agreement between methods doesn't show that they're right.", "quantities": [{"quantity": "the mean surface energy of its two faces, in J/m²", "methods_and_checks": ["Single points, in VASP unless another code is named, on r²SCAN+rVV10 structures that the learned potential PET-MAD searched, at 0 K with static nuclei. One-shot HSE06 is HSE06's energy and levels on r²SCAN+rVV10's orbitals, without self-consistency. r²SCAN+rVV10's bare surface energies, as means over Wulff shapes, against 17 measured on oxides, nearly all by calorimetry on powders: 28% off on average (our mark is 25%), and 7 are too large in size; the changes between them are 79% off (mark 50%), and 37 of 49 go the right way. This missed our marks. The measurements disagree too: monoclinic ZrO2 has 3.45 J/m² by its heat of solution (Radha et al., 2009), and 1.93 by that of adsorbing water (Drazin and Castro, 2015). r²SCAN+rVV10's shifts of the outer atoms, against 18 from diffraction on TiO2, Al2O3, MgO and ZnO: 64% off on average (our mark is 40%), and 12 are too large in size; 16 of 18 have the right sign. This missed our marks. A search with twice the effort, from another seed, found a lower form, by over 0.02 J/m², in 0 of 40 bare films that keep their phase. The largest gain was 0.00 J/m², or 0% of their mean surface energy. The records give the forms so found, but a film with no such start may have missed as much."], "members": [{"member": "HfO2", "r²SCAN+rVV10": 1.731, "r²SCAN": 1.49, "PBEsol": 1.405, "LDA": 1.65, "one-shot HSE06": 1.355, "HSE06": 1.351}, {"member": "ZrO2", "r²SCAN+rVV10": 1.564, "r²SCAN": 1.343, "PBEsol": 1.287, "LDA": 1.525, "one-shot HSE06": 1.247, "HSE06": 1.246}, {"member": "Hf0.5Zr0.5O2", "r²SCAN+rVV10": 1.645, "r²SCAN": 1.413, "PBEsol": 1.344, "LDA": 1.586, "one-shot HSE06": 1.299, "HSE06": 1.296}], "agreement": {"margin": 0.02, "all methods": {"on_each_member's_sign": {"agree": 3, "disagree": 0}, "on_each_pair's_order": {"agree": 3, "disagree": 0}}, "r²SCAN against r²SCAN+rVV10": {"on_each_member's_sign": {"agree": 3, "disagree": 0}, "on_each_pair's_order": {"agree": 3, "disagree": 0}, "mean_difference": -0.231, "mean_absolute_difference_as_percent_of_the_mean_size": 14.0, "mean_absolute_difference_in_changes_between_members_as_percent_of_their_mean_size": 12.0}, "PBEsol against r²SCAN+rVV10": {"on_each_member's_sign": {"agree": 3, "disagree": 0}, "on_each_pair's_order": {"agree": 3, "disagree": 0}, "mean_difference": -0.301, "mean_absolute_difference_as_percent_of_the_mean_size": 18.3, "mean_absolute_difference_in_changes_between_members_as_percent_of_their_mean_size": 29.3}, "LDA against r²SCAN+rVV10": {"on_each_member's_sign": {"agree": 3, "disagree": 0}, "on_each_pair's_order": {"agree": 3, "disagree": 0}, "mean_difference": -0.0597, "mean_absolute_difference_as_percent_of_the_mean_size": 3.6, "mean_absolute_difference_in_changes_between_members_as_percent_of_their_mean_size": 25.1}, "one-shot HSE06 against r²SCAN+rVV10": {"on_each_member's_sign": {"agree": 3, "disagree": 0}, "on_each_pair's_order": {"agree": 3, "disagree": 0}, "mean_difference": -0.346, "mean_absolute_difference_as_percent_of_the_mean_size": 21.0, "mean_absolute_difference_in_changes_between_members_as_percent_of_their_mean_size": 35.3}, "HSE06 against r²SCAN+rVV10": {"on_each_member's_sign": {"agree": 3, "disagree": 0}, "on_each_pair's_order": {"agree": 3, "disagree": 0}, "mean_difference": -0.349, "mean_absolute_difference_as_percent_of_the_mean_size": 21.2, "mean_absolute_difference_in_changes_between_members_as_percent_of_their_mean_size": 37.1}}}, {"quantity": "the film's energy over the compound's usual crystal, in meV per cation", "methods_and_checks": ["Single points, in VASP unless another code is named, on r²SCAN+rVV10 structures that the learned potential PET-MAD searched, at 0 K with static nuclei. One-shot HSE06 is HSE06's energy and levels on r²SCAN+rVV10's orbitals, without self-consistency. r²SCAN+rVV10's bare surface energies, as means over Wulff shapes, against 17 measured on oxides, nearly all by calorimetry on powders: 28% off on average (our mark is 25%), and 7 are too large in size; the changes between them are 79% off (mark 50%), and 37 of 49 go the right way. This missed our marks. The measurements disagree too: monoclinic ZrO2 has 3.45 J/m² by its heat of solution (Radha et al., 2009), and 1.93 by that of adsorbing water (Drazin and Castro, 2015). r²SCAN+rVV10's shifts of the outer atoms, against 18 from diffraction on TiO2, Al2O3, MgO and ZnO: 64% off on average (our mark is 40%), and 12 are too large in size; 16 of 18 have the right sign. This missed our marks. A search with twice the effort, from another seed, found a lower form, by over 0.02 J/m², in 0 of 40 bare films that keep their phase. The largest gain was 0.00 J/m², or 0% of their mean surface energy. The records give the forms so found, but a film with no such start may have missed as much."], "members": [{"member": "HfO2", "r²SCAN+rVV10": 656.4, "r²SCAN": 564.9, "PBEsol": 532.8, "LDA": 625.5, "one-shot HSE06": 513.7, "HSE06": 512.2}, {"member": "ZrO2", "r²SCAN+rVV10": 603.1, "r²SCAN": 517.6, "PBEsol": 496.2, "LDA": 587.9, "one-shot HSE06": 480.8, "HSE06": 480.4}, {"member": "Hf0.5Zr0.5O2", "r²SCAN+rVV10": 628.6, "r²SCAN": 540.0, "PBEsol": 513.7, "LDA": 606.2, "one-shot HSE06": 496.3, "HSE06": 495.3}], "agreement": {"margin": 3.0, "all methods": {"on_each_member's_sign": {"agree": 3, "disagree": 0}, "on_each_pair's_order": {"agree": 3, "disagree": 0}}, "r²SCAN against r²SCAN+rVV10": {"on_each_member's_sign": {"agree": 3, "disagree": 0}, "on_each_pair's_order": {"agree": 3, "disagree": 0}, "mean_difference": -88.5, "mean_absolute_difference_as_percent_of_the_mean_size": 14.1, "mean_absolute_difference_in_changes_between_members_as_percent_of_their_mean_size": 11.3}, "PBEsol against r²SCAN+rVV10": {"on_each_member's_sign": {"agree": 3, "disagree": 0}, "on_each_pair's_order": {"agree": 3, "disagree": 0}, "mean_difference": -115.0, "mean_absolute_difference_as_percent_of_the_mean_size": 18.3, "mean_absolute_difference_in_changes_between_members_as_percent_of_their_mean_size": 31.3}, "LDA against r²SCAN+rVV10": {"on_each_member's_sign": {"agree": 3, "disagree": 0}, "on_each_pair's_order": {"agree": 3, "disagree": 0}, "mean_difference": -22.8, "mean_absolute_difference_as_percent_of_the_mean_size": 3.6, "mean_absolute_difference_in_changes_between_members_as_percent_of_their_mean_size": 29.5}, "one-shot HSE06 against r²SCAN+rVV10": {"on_each_member's_sign": {"agree": 3, "disagree": 0}, "on_each_pair's_order": {"agree": 3, "disagree": 0}, "mean_difference": -132.0, "mean_absolute_difference_as_percent_of_the_mean_size": 21.0, "mean_absolute_difference_in_changes_between_members_as_percent_of_their_mean_size": 38.3}, "HSE06 against r²SCAN+rVV10": {"on_each_member's_sign": {"agree": 3, "disagree": 0}, "on_each_pair's_order": {"agree": 3, "disagree": 0}, "mean_difference": -133.0, "mean_absolute_difference_as_percent_of_the_mean_size": 21.2, "mean_absolute_difference_in_changes_between_members_as_percent_of_their_mean_size": 40.3}}}, {"quantity": "the film's gap, in eV", "methods_and_checks": ["Single points, in VASP unless another code is named, on r²SCAN+rVV10 structures that the learned potential PET-MAD searched, at 0 K with static nuclei. One-shot HSE06 is HSE06's energy and levels on r²SCAN+rVV10's orbitals, without self-consistency. The crystals' ionisation energies in HSE06, one-shot or self-consistent, against 9 from photoemission on oxides and GaN: 7% off on average (our mark is 10%), and 3 are too large in size; the changes between them are 71% off (mark 50%), and 24 of 27 go the right way. This missed our marks. A search with twice the effort, from another seed, found a lower form, by over 0.02 J/m², in 0 of 40 bare films that keep their phase. The largest gain was 0.00 J/m², or 0% of their mean surface energy. The records give the forms so found, but a film with no such start may have missed as much. One-shot gaps are wider than self-consistent ones by 10% in TiO2, 32% in CeO2, and within 5% of them in our other compounds that had both."], "members": [{"member": "HfO2", "r²SCAN+rVV10": 4.62, "one-shot HSE06": 5.82, "HSE06": 5.7}, {"member": "ZrO2", "r²SCAN+rVV10": 4.26, "one-shot HSE06": 5.46, "HSE06": 5.36}, {"member": "Hf0.5Zr0.5O2", "r²SCAN+rVV10": 4.35, "one-shot HSE06": 5.55, "HSE06": 5.45}], "agreement": {"margin": 0.05, "all methods": {"on_each_member's_sign": {"agree": 3, "disagree": 0}, "on_each_pair's_order": {"agree": 3, "disagree": 0}}, "one-shot HSE06 against r²SCAN+rVV10": {"on_each_member's_sign": {"agree": 3, "disagree": 0}, "on_each_pair's_order": {"agree": 3, "disagree": 0}, "mean_difference": 1.2, "mean_absolute_difference_as_percent_of_the_mean_size": 27.2, "mean_absolute_difference_in_changes_between_members_as_percent_of_their_mean_size": 0.0}, "HSE06 against r²SCAN+rVV10": {"on_each_member's_sign": {"agree": 3, "disagree": 0}, "on_each_pair's_order": {"agree": 3, "disagree": 0}, "mean_difference": 1.09, "mean_absolute_difference_as_percent_of_the_mean_size": 24.8, "mean_absolute_difference_in_changes_between_members_as_percent_of_their_mean_size": 5.6}}}, {"quantity": "the crystal's ionisation energy through the film's faces, as their mean, in eV", "methods_and_checks": ["Single points, in VASP unless another code is named, on r²SCAN+rVV10 structures that the learned potential PET-MAD searched, at 0 K with static nuclei. One-shot HSE06 is HSE06's energy and levels on r²SCAN+rVV10's orbitals, without self-consistency. The crystals' ionisation energies in HSE06, one-shot or self-consistent, against 9 from photoemission on oxides and GaN: 7% off on average (our mark is 10%), and 3 are too large in size; the changes between them are 71% off (mark 50%), and 24 of 27 go the right way. This missed our marks. A search with twice the effort, from another seed, found a lower form, by over 0.02 J/m², in 0 of 40 bare films that keep their phase. The largest gain was 0.00 J/m², or 0% of their mean surface energy. The records give the forms so found, but a film with no such start may have missed as much. One-shot gaps are wider than self-consistent ones by 10% in TiO2, 32% in CeO2, and within 5% of them in our other compounds that had both."], "members": [{"member": "HfO2", "r²SCAN+rVV10": 7.38, "one-shot HSE06": 8.11, "HSE06": 8.07}, {"member": "ZrO2", "r²SCAN+rVV10": 7.23, "one-shot HSE06": 7.96, "HSE06": 7.92}, {"member": "Hf0.5Zr0.5O2", "r²SCAN+rVV10": 7.3, "one-shot HSE06": 8.03, "HSE06": 7.99}], "agreement": {"margin": 0.05, "all methods": {"on_each_member's_sign": {"agree": 3, "disagree": 0}, "on_each_pair's_order": {"agree": 3, "disagree": 0}}, "one-shot HSE06 against r²SCAN+rVV10": {"on_each_member's_sign": {"agree": 3, "disagree": 0}, "on_each_pair's_order": {"agree": 3, "disagree": 0}, "mean_difference": 0.73, "mean_absolute_difference_as_percent_of_the_mean_size": 10.0, "mean_absolute_difference_in_changes_between_members_as_percent_of_their_mean_size": 0.0}, "HSE06 against r²SCAN+rVV10": {"on_each_member's_sign": {"agree": 3, "disagree": 0}, "on_each_pair's_order": {"agree": 3, "disagree": 0}, "mean_difference": 0.69, "mean_absolute_difference_as_percent_of_the_mean_size": 9.4, "mean_absolute_difference_in_changes_between_members_as_percent_of_their_mean_size": 0.0}}}, {"quantity": "the mean surface stress, in N/m", "methods_and_checks": ["Single points, in VASP unless another code is named, on r²SCAN+rVV10 structures that the learned potential PET-MAD searched, at 0 K with static nuclei. One-shot HSE06 is HSE06's energy and levels on r²SCAN+rVV10's orbitals, without self-consistency. It hasn't been checked against measurements. A search with twice the effort, from another seed, found a lower form, by over 0.02 J/m², in 0 of 40 bare films that keep their phase. The largest gain was 0.00 J/m², or 0% of their mean surface energy. The records give the forms so found, but a film with no such start may have missed as much."], "members": [{"member": "HfO2", "r²SCAN+rVV10": 3.58}, {"member": "ZrO2", "r²SCAN+rVV10": 3.25}, {"member": "Hf0.5Zr0.5O2", "r²SCAN+rVV10": 3.41}]}]}